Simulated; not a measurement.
{"material": "amorphous Sn₄₄In₂₉Zn₁₇W₁₀ oxide", "family": "amorphous oxide semiconductors", "design": {"base": "Sn", "second": "In", "second_percent": 29, "third": "Zn", "third_percent": 17, "fourth": "W", "fourth_percent": 10}, "nominal_atomic_percent": {"In": 10.41, "O": 64.09, "Sn": 15.8, "W": 3.59, "Zn": 6.1}, "method": "The learned potential PET-MAD-S 1.6 cooled 6 melts of about 100 atoms (starting temperature 3400 to 4000 K) at 74 to 89 K/ps, with its pressure corrected to DFT's, to 45% of their starting temperature, and then to 300 K in a few ps. r²SCAN+rVV10 then relaxed each glass's atoms and volume at 0 K. Springs kept the hot anions from pairing. So fast a quench leaves more disorder than a real glass has, and the composition may really crystallise or unmix. VASP then calculated the cells in r²SCAN+rVV10 at one k-point, without spin. A cell counts as relaxed if no force is over 0.15 eV/Å. A learned potential proposes how the ions follow a strain or a field, and directions in which it slides are pinned. That can leave one cell's modulus a fifth too high. The moduli are Voigt's averages, an upper bound. Neighbours are counted within 1.32 times the cation's usual distance to its three nearest anions, and their means are over the cations. The mean bond length averages each kind of bond's median. The formation energy is from the elements' crystals and molecules, whose runs had their own cutoff and k-meshes, with no correction. The electrons' responses are plain r²SCAN's. ε∞ is from our DFT code, by perturbation theory on a 3×3×3 mesh, with the cells as VASP had relaxed them. The ions' part of κ is VASP's, with Born charges from a finite field at one k-point. The spectrum is VASP's, of independent electrons on a 3×3×3 mesh, with the empty bands raised by HSE06's shift. Tauc's line is fitted where α is 30,000 to 200,000 per cm, and no gap is given where it ends well below the cells' lowest transitions. The index is at 633 nm, from our DFT code's ε∞, with that spectrum's dispersion.", "check_against_measurements": {"summary": "Against measurements on dense films and bulk glasses of oxides and oxynitrides, this method's mean error, and its root-mean-square error in a change, were: density 1% low and 5% (45 cases); Young's modulus 18% low and 21% (29 cases); index 1% high and 3% (34 cases); dielectric constant κ 3% low and 37% (76 cases); Tauc gap 13% low and 23% (31 cases, and 1 with no value). Over amorphous materials of all sorts, they were 1% high and 2% for 50 bond lengths, and 1% high and 13% for 53 coordination numbers. No formation energy or thermal conductivity was compared. Those cases had ε∞ from VASP's finite field at one k-point, so the index and κ with our DFT code's ε∞ haven't been compared with measurements.", "properties": {"density": {"bar": "met", "least_change_taken_as_resolved": "12%"}, "Young's modulus": {"bar": "missed, with an error in a change of 21% (23% among films), against a bar of 11% and 64% for predicting no change", "least_change_taken_as_resolved": "26%"}, "refractive index": {"bar": "missed, with an error in a change of 4.1% among films, against a bar of 3.5% and 19% for predicting no change", "least_change_taken_as_resolved": "7%"}, "dielectric constant κ": {"bar": "missed, with an error in a change of 37% (45% among films), against a bar of 15% and 90% for predicting no change", "least_change_taken_as_resolved": "57%"}, "mean bond length": {"bar": "missed, with an error in a change of 2.7% among films, against a bar of 2% and 22% for predicting no change", "least_change_taken_as_resolved": "4%"}, "mean coordination number": {"bar": "missed, with an error in a change of 13% (15% among films), against a bar of 10% and 69% for predicting no change", "least_change_taken_as_resolved": "17%"}}}, "density_g_per_cm3": {"mean": 6.629, "standard_error": 0.056, "cells": 6}, "youngs_modulus_gpa": {"mean": 103.106, "standard_error": 6.248, "cells": 6}, "refractive_index": {"mean": 2.137, "standard_error": 0.011, "cells": 4}, "static_dielectric_constant": {"mean": 16.069, "standard_error": 0.937, "cells": 4}, "tauc_gap_ev": {"mean": 2.763, "standard_error": 0.039, "cells": 4}, "mean_coordination": {"mean": 5.514, "standard_error": 0.045, "cells": 6}, "mean_bond_length_angstrom": {"mean": 2.064, "standard_error": 0.004, "cells": 6}, "formation_energy_ev_per_atom": {"mean": -1.805, "standard_error": 0.007, "cells": 6}, "reuss_lower_bound_on_youngs_modulus_gpa": 85.374, "neighbours": {"In": {"O": {"number": 5.839, "median_distance_angstrom": 2.168}}, "O": {"In": {"number": 0.945, "median_distance_angstrom": 2.168}, "Sn": {"number": 1.41, "median_distance_angstrom": 2.054}, "W": {"number": 0.303, "median_distance_angstrom": 1.869}, "Zn": {"number": 0.423, "median_distance_angstrom": 2.007}}, "Sn": {"O": {"number": 5.745, "median_distance_angstrom": 2.054}}, "W": {"O": {"number": 5.273, "median_distance_angstrom": 1.869}}, "Zn": {"O": {"number": 4.5, "median_distance_angstrom": 2.007}}}, "spectrum": {"note": "Near and below the gap it includes the defect states that so fast a quench leaves.", "photon_energy_ev": [1.8, 2.3, 2.8, 3.3, 3.8, 4.3, 4.8, 5.3, 5.8], "epsilon_2": [0.0, 0.007, 0.072, 0.27, 0.679, 1.094, 1.638, 2.207, 2.785]}, "notes_on_the_results": {"remarks": ["HSE06's highest filled and lowest empty levels at Γ, which may be a defect's, lie 2.25, 2.32, 2.45, 2.39 eV apart in the cells. It puts the six levels on each side of the gap 1.13 eV further apart, on average, than r²SCAN does.", "Tauc's line is fitted to the cells' mean r²SCAN spectrum of independent electrons, raised by that much, where α is 30,000 to 200,000 cm⁻¹. α first reaches 10,000 cm⁻¹ at 3.10 eV and 100,000 cm⁻¹ at 4.30 eV.", "The cells' own indices are 2.126, 2.110, 2.152, 2.159, and those cells' mean density is 6.643 g/cm³."]}, "run_times": ["r²SCAN response to a field in our DFT code, 4 runs (97 to 102 atoms): 30 to 36 s each on one H100."]}